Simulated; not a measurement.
{"material": "amorphous Al₂O₃", "defect": "interstitial Au", "method": "These results are calculated by density functional theory, in the hybrid HSE06 unless a key names another functional. The film is modelled by 6 periodic cells, with no surface, which were chosen from 8 for a low energy and a wide gap. First the learned potential PET-MAD-S 1.6 quenched them from the melt at about 60 K/ps, with springs to keep hot anions from pairing. r²SCAN then aged each by keeping whichever of over 100 local disturbances lowered it, and r²SCAN+rVV10 relaxed it to zero stress. Plain r²SCAN then relaxed its atoms once more. Each site is a random hollow of a cell. The film only relaxes about the defect, and isn't melted or annealed with it, so an impurity that was there during growth may be bonded otherwise. The search can move the defect by a bond or more, and to another place at each charge. Our plane-wave PAW DFT code relaxed each charge at fixed volume and spin, first in r²SCAN (500 eV) from distorted starts and from the neighbouring charges' structures, and then in HSE06 (450 eV) from the best of those, at the k-point (¼, ¼, ¼), with Γ too for the band edges. Spin–orbit coupling and zero-point motion are left out. Charged cells have Kumagai and Oba's correction, and vertical levels that of Gake et al., both in our own code, with the film's dielectric constants from perturbation theory in r²SCAN, at Γ in one to three of its cells.", "known_error": "In our tests, mostly on vacancies, H and main-group guests in oxides and nitrides, a site's thermodynamic level in HSE06 moved by 0.05 eV in VASP at the same structures (root mean square), by 0.2 in a cell four times as large, and by 0.2 with 60% more starts, which moved a mean of six sites by 0.1. Most hardly moved, and a few by 1 eV or more. Those starts moved HSE06's vertical levels by 0.4 eV, and formation energies in both HSE06 and r²SCAN by 0.2, apart from two sites in Si₃N₄. Where we compared them, HSE06's gaps of such cells lay from about 1.5 eV under measured ones (SiO₂ and AlN) to about 1 over (Nb₂O₅), so whether a level near an edge is in a real film's gap isn't settled.", "check_against_measurements": "In HSE06, eleven vertical levels in amorphous oxides were 0.9 eV from measured absorption, photoemission and detrapping energies (root mean square), which misses our bar of 0.6, though an absorption also has the attraction that these leave out. The error in a change was 1.2 eV, against 2.1 for predicting none. HSE06's thermodynamic levels in two silicate glasses failed against redox potentials in melts: under 80% of pairs were in order, and changes were worse than predicting none. A melt compensates each charge and these cells don't, and the errors follow the defect's charge, by about 1 eV for each unit.", "definitions": "A level is the Fermi level at which two relaxed charges are equal in energy, whatever barrier lies between them. A vertical level keeps the atoms of its first charge, and has no attraction between electron and hole. Each method's edges are its own highest filled and lowest empty levels of the same cell with nothing added. They can be tail states, and they and the film's own traps can lie on the miscoordinated atoms that a fast quench leaves. U is the level at which a charge gains an electron less that at which it loses one. It is given only at sites where every carrier is on or beside the defect, and the spin on the Au changes in both steps with no bond between anions made or broken, so its mean needn't be the difference of the mean levels. A carrier counts as spread if under about half of it lies in a sphere of 15 atoms' volume. So small a cell can't hold a shallow, hydrogen-like state. A state with no unpaired electron is spin-restricted. Each method has its own state of each charge, which is the lowest that it found, except that one with a spread carrier has to be 0.7 eV lower to count, and one with a carrier trapped elsewhere 0.5 eV. Charges that weren't tried can be lower, as the film itself can trap further carriers. A bond is any contact within 0.45 Å of the covalent radii's sum that no third atom bridges at over 80°. Formation energies have the Fermi level at the method's own valence edge, and exchange atoms with fcc Au. They leave out what the glass itself gained, where undoing the defect shows a gain. If the Au held all the change, its formal valence would be the charge. An atom's spin or share is that in its Voronoi cell.", "charges_tried": ["+3", "+2", "+1", "0", "−1"], "site": "2 of 6", "place_angstrom": [-0.03, 1.0, 8.8], "the_host_cells_atoms_by_number_of_bonds_in_r2scan": {"Al": {"4": 15, "5": 23, "6": 6}, "O": {"3": 53, "4": 13}}, "structure_before_relaxing_made_from_the_r2scan_host": {"lattice_angstrom": [[10.613, 0.201, -0.081], [0.205, 10.437, 0.081], [-0.082, 0.079, 10.507]], "positions_angstrom": {"Al1": [0.09, 1.56, 0.84], "Al2": [10.36, 4.73, 2.03], "Al3": [6.08, 9.12, 5.41], "Al4": [9.08, 7.19, 0.72], "Al5": [10.92, 10.19, 6.19], "Al6": [1.1, 4.56, 4.69], "Al7": [6.62, 8.23, 0.24], "Al8": [9.06, 8.56, 5.36], "Al9": [1.17, 6.33, 0.69], "Al10": [4.14, 3.89, 6.07], "Al11": [7.08, 5.2, 1.77], "Al12": [8.58, 2.74, 2.85], "Al13": [2.58, 0.48, 10.49], "Al14": [9.51, 4.34, 10.03], "Al15": [2.22, 7.5, 3.26], "Al16": [2.23, 0.08, 2.8], "Al17": [2.49, 2.92, 2.47], "Al18": [5.13, 1.25, 6.06], "Al19": [7.21, 7.86, 8.08], "Al20": [0.53, 5.56, 7.91], "Al21": [8.42, 10.6, 7.16], "Al22": [1.73, 3.21, 9.79], "Al23": [7.7, 0.56, 4.2], "Al24": [4.94, 3.39, 0.65], "Al25": [4.23, 6.46, 1.15], "Al26": [4.42, 6.78, 4.52], "Al27": [8.57, 10.39, 1.24], "Al28": [3.4, 0.84, 7.99], "Al29": [3.11, 9.39, 5.75], "Al30": [7.22, 7.48, 3.51], "Al31": [3.38, 5.25, 9.05], "Al32": [4.31, 8.61, 8.99], "Al33": [5.32, 0.55, 1.58], "Al34": [9.28, 2.84, 5.79], "Al35": [1.35, 7.0, 5.89], "Al36": [0.6, 8.96, 0.97], "Al37": [8.89, 1.88, 8.99], "Al38": [0.77, 8.59, 8.83], "Al39": [8.07, 4.79, 7.88], "Al40": [5.87, 0.5, 9.29], "Al41": [1.98, 2.05, 5.36], "Al42": [5.67, 2.74, 3.42], "Al43": [5.21, 6.2, 7.2], "Al44": [8.29, 5.3, 4.63], "O45": [8.32, 8.74, 7.01], "O46": [2.55, 9.13, 3.89], "O47": [5.61, 7.96, 4.1], "O48": [4.9, 7.86, 0.37], "O49": [7.68, 9.16, 4.2], "O50": [2.32, 1.61, 3.64], "O51": [1.3, 4.11, 2.92], "O52": [4.42, 4.56, 7.69], "O53": [2.65, 3.84, 5.13], "O54": [8.09, 3.51, 9.12], "O55": [4.93, 5.49, 5.53], "O56": [3.56, 0.18, 1.6], "O57": [6.92, 5.65, 3.52], "O58": [7.93, 7.68, 9.81], "O59": [6.89, 6.04, 7.9], "O60": [4.64, 10.19, 5.4], "O61": [0.76, 0.08, 1.77], "O62": [8.58, 7.0, 4.72], "O63": [9.1, 1.82, 7.19], "O64": [3.36, 1.94, 6.51], "O65": [9.35, 4.43, 3.54], "O66": [6.83, 9.94, 0.89], "O67": [7.57, 0.63, 8.7], "O68": [8.4, 4.39, 6.17], "O69": [5.33, 2.82, 5.15], "O70": [6.1, 9.01, 8.99], "O71": [10.71, 7.76, 10.08], "O72": [4.14, 6.87, 8.51], "O73": [3.13, 7.54, 5.64], "O74": [3.75, 6.57, 2.88], "O75": [10.49, 2.8, 9.6], "O76": [10.85, 8.54, 5.49], "O77": [1.85, 2.16, 0.93], "O78": [9.48, 8.92, 1.32], "O79": [8.15, 2.31, 4.53], "O80": [1.4, 6.33, 4.22], "O81": [1.78, 4.55, 8.55], "O82": [2.77, 6.14, 10.64], "O83": [0.5, 5.4, 6.19], "O84": [0.35, 2.83, 5.37], "O85": [1.73, 7.82, 1.67], "O86": [5.88, 7.9, 6.69], "O87": [1.59, 0.27, 5.76], "O88": [7.36, 7.29, 1.71], "O89": [10.36, 6.49, 1.81], "O90": [0.6, 4.6, 0.35], "O91": [8.48, 0.91, 2.59], "O92": [5.16, 1.19, 7.84], "O93": [9.6, 5.42, 8.55], "O94": [9.32, 0.88, 0.03], "O95": [9.36, 10.47, 5.44], "O96": [4.26, 3.12, 2.33], "O97": [1.21, 7.22, 7.77], "O98": [6.96, 3.41, 2.33], "O99": [9.81, 3.02, 1.61], "O100": [6.74, 0.37, 5.86], "O101": [2.28, 1.61, 9.1], "O102": [5.49, 5.13, 0.93], "O103": [5.94, 1.0, 3.18], "O104": [5.6, 1.76, 0.26], "O105": [8.56, 5.19, 0.74], "O106": [3.3, 9.5, 7.62], "O107": [3.5, 3.78, 10.14], "O108": [4.25, 10.33, 9.73], "O109": [1.6, 9.6, 10.1], "O110": [10.49, 9.99, 7.86], "Au111": [-0.03, 1.0, 8.8]}}, "gap_in_hse06_ev": 5.55, "gap_in_r2scan_ev": 4.45, "levels": [{"charges": "+3/+2", "above_valence_edge_in_hse06_ev": 0.7, "below_conduction_edge_in_hse06_ev": 4.85, "above_valence_edge_in_r2scan_ev": -0.19}, {"charges": "+2/+1", "above_valence_edge_in_hse06_ev": 0.89, "below_conduction_edge_in_hse06_ev": 4.67, "above_valence_edge_in_r2scan_ev": 0.09}, {"charges": "+1/0", "above_valence_edge_in_hse06_ev": 3.83, "below_conduction_edge_in_hse06_ev": 1.72, "above_valence_edge_in_r2scan_ev": 2.83}, {"charges": "0/−1", "above_valence_edge_in_hse06_ev": 3.58, "below_conduction_edge_in_hse06_ev": 1.97, "above_valence_edge_in_r2scan_ev": 2.66}, {"charges": "+1/−1", "above_valence_edge_in_hse06_ev": 3.71, "below_conduction_edge_in_hse06_ev": 1.85, "above_valence_edge_in_r2scan_ev": 2.75}], "vertical_levels": [{"from_charge": "+3", "to_charge": "+2", "above_valence_edge_in_hse06_ev": 2.39, "below_conduction_edge_in_hse06_ev": 3.16}, {"from_charge": "+2", "to_charge": "+3", "above_valence_edge_in_hse06_ev": -1.04, "below_conduction_edge_in_hse06_ev": 6.59, "notes_on_hse06": ["Here it lies within the valence band."]}, {"from_charge": "+2", "to_charge": "+1", "above_valence_edge_in_hse06_ev": 2.75, "below_conduction_edge_in_hse06_ev": 2.8}, {"from_charge": "+1", "to_charge": "+2", "above_valence_edge_in_hse06_ev": -0.75, "below_conduction_edge_in_hse06_ev": 6.3, "notes_on_hse06": ["Here it lies within the valence band."]}, {"from_charge": "+1", "to_charge": "0", "above_valence_edge_in_hse06_ev": 5.43, "below_conduction_edge_in_hse06_ev": 0.12}, {"from_charge": "0", "to_charge": "+1", "above_valence_edge_in_hse06_ev": 2.19, "below_conduction_edge_in_hse06_ev": 3.36}, {"from_charge": "0", "to_charge": "−1", "above_valence_edge_in_hse06_ev": 4.98, "below_conduction_edge_in_hse06_ev": 0.57}, {"from_charge": "−1", "to_charge": "0", "above_valence_edge_in_hse06_ev": 2.24, "below_conduction_edge_in_hse06_ev": 3.31}], "u_by_charge_in_hse06_ev": {"+2": 0.18, "+1": 2.94, "0": -0.25}, "states_in_hse06": [{"charge": "+3", "unpaired_electrons": 0, "carriers": "on or beside the defect", "lowest_of_the_charges_tried_at_fermi_levels": "below 0.70 eV", "formation_energy_in_r2scan_ev": 1.49, "correction_included_in_hse06_ev": 2.94, "bonds_of_the_added_Au": "O at 1.96, O at 1.97, O at 2.00, O at 2.04 Å", "other_minima": [{"uncorrected_energy_over_this_in_hse06_ev": 0.63, "unpaired_electrons": 2, "carriers": "some trapped elsewhere in the film"}], "unpaired_electrons_tried_in_either_method": [0, 2], "starts": {"HSE06": 2, "r²SCAN": 19}, "largest_force_ev_per_angstrom": 0.009, "relaxed_positions_of_atoms_that_moved_over_0.15_angstrom": {"Al2": [10.48, 4.83, 2.03], "Al5": [10.94, 10.5, 5.81], "Al6": [1.08, 4.8, 4.49], "Al8": [9.03, 8.63, 5.5], "Al9": [1.24, 6.43, 0.52], "Al12": [8.51, 2.54, 2.75], "Al13": [2.56, 0.61, 10.58], "Al14": [9.53, 4.53, 9.99], "Al15": [2.27, 7.52, 3.07], "Al20": [0.59, 5.67, 7.81], "Al21": [8.17, 10.6, 7.2], "Al22": [1.75, 3.48, 9.94], "Al28": [3.3, 0.7, 7.96], "Al29": [3.13, 9.28, 5.46], "Al30": [7.28, 7.38, 3.63], "Al32": [4.29, 8.51, 9.12], "Al34": [9.16, 2.65, 5.82], "Al35": [1.25, 7.13, 5.76], "Al36": [0.63, 8.96, 0.77], "Al37": [8.25, 1.98, 9.23], "Al38": [1.31, 8.74, 8.59], "Al40": [5.67, 0.44, 9.34], "Al44": [8.63, 5.32, 4.73], "O45": [8.36, 8.82, 7.19], "O46": [2.68, 9.1, 3.7], "O51": [1.54, 4.29, 2.76], "O53": [2.39, 3.78, 5.2], "O54": [8.04, 3.69, 9.19], "O57": [7.28, 5.53, 3.56], "O62": [8.57, 7.03, 4.95], "O63": [8.97, 1.8, 7.5], "O65": [9.94, 4.66, 3.81], "O67": [7.35, 0.59, 8.77], "O68": [8.52, 4.28, 6.2], "O71": [11.07, 7.9, 9.82], "O75": [10.59, 2.99, 9.64], "O76": [10.79, 8.75, 5.33], "O78": [9.5, 8.96, 1.05], "O80": [1.34, 6.51, 4.09], "O84": [0.17, 1.92, 5.64], "O85": [1.83, 7.9, 1.49], "O87": [1.8, 0.13, 5.56], "O89": [10.43, 6.6, 1.66], "O91": [8.49, 0.76, 2.65], "O92": [5.03, 1.08, 7.83], "O94": [9.11, 1.17, 0.14], "O95": [9.19, 10.6, 5.58], "O97": [1.22, 7.31, 7.55], "O99": [9.91, 3.05, 1.82], "O101": [2.1, 1.63, 8.98], "O106": [3.05, 9.32, 7.91], "O109": [1.52, 9.9, 10.07], "O110": [10.97, 10.22, 7.58], "Au111": [0.22, 1.36, 8.38]}}, {"charge": "+2", "unpaired_electrons": 1, "carriers": "on or beside the defect", "lowest_of_the_charges_tried_at_fermi_levels": "above 0.70 eV and below 0.89 eV", "formation_energy_in_r2scan_ev": 1.3, "correction_included_in_hse06_ev": 1.63, "bonds_of_the_added_Au": "O at 2.08, O at 2.13, O at 2.14, O at 2.17 Å", "atoms_with_most_spin": [{"atom": "Au111", "spin": 0.53}, {"atom": "O101", "spin": 0.12, "from_the_added_atom_angstrom": 2.1, "bonds": "Al at 1.81, Al at 1.89, Al at 2.04, Au at 2.08 Å"}, {"atom": "O75", "spin": 0.11, "from_the_added_atom_angstrom": 2.1, "bonds": "Al at 1.89, Al at 1.94, Al at 1.95, Au at 2.14 Å"}, {"atom": "O110", "spin": 0.11, "from_the_added_atom_angstrom": 2.1, "bonds": "Al at 1.75, Al at 1.76, Au at 2.13 Å"}], "other_minima": [{"uncorrected_energy_over_this_in_hse06_ev": 0.07, "unpaired_electrons": 1}], "unpaired_electrons_tried_in_either_method": [1], "starts": {"HSE06": 2, "r²SCAN": 16}, "largest_force_ev_per_angstrom": 0.013, "relaxed_positions_of_atoms_that_moved_over_0.15_angstrom": {"Al5": [10.92, 10.08, 5.97], "Al21": [8.27, 10.6, 7.1], "Al22": [1.77, 3.4, 9.96], "Al37": [8.53, 1.92, 9.09], "Al38": [0.97, 8.53, 8.77], "O75": [10.58, 2.92, 9.65], "O76": [10.76, 8.45, 5.38], "O110": [10.75, 9.93, 7.71], "Au111": [0.4, 1.31, 8.18]}}, {"charge": "+1", "unpaired_electrons": 0, "carriers": "on or beside the defect", "lowest_of_the_charges_tried_at_fermi_levels": "above 0.89 eV and below 3.71 eV", "formation_energy_in_r2scan_ev": 1.39, "correction_included_in_hse06_ev": 0.59, "bonds_of_the_added_Au": "O at 2.19, O at 2.23, O at 2.40, Al at 2.54 Å", "other_minima": [{"uncorrected_energy_over_this_in_hse06_ev": 0.14, "unpaired_electrons": 0}], "unpaired_electrons_tried_in_either_method": [0, 2], "starts": {"HSE06": 2, "r²SCAN": 12}, "largest_force_ev_per_angstrom": 0.01, "relaxed_positions_of_atoms_that_moved_over_0.15_angstrom": {"Al22": [1.75, 3.36, 9.95], "O63": [8.92, 1.86, 7.2], "Au111": [0.81, 2.3, 7.53]}}, {"charge": "0", "unpaired_electrons": 1, "carriers": "on or beside the defect", "formation_energy_in_r2scan_ev": 4.22, "bonds_of_the_added_Au": "O at 2.38, O at 2.42, Al at 2.51, Al at 2.68 Å", "atoms_with_most_spin": [{"atom": "Au111", "spin": 0.38}, {"atom": "O84", "spin": 0.18, "from_the_added_atom_angstrom": 2.6, "bonds": "Al at 1.81, Al at 1.91, Al at 1.96 Å"}], "unpaired_electrons_tried_in_either_method": [1], "starts": {"HSE06": 1, "r²SCAN": 14}, "largest_force_ev_per_angstrom": 0.04, "relaxed_positions_of_atoms_that_moved_over_0.15_angstrom": {"Al22": [1.78, 3.31, 9.94], "O63": [8.8, 1.85, 7.19], "O84": [0.25, 2.84, 5.03], "Au111": [0.7, 2.25, 7.53]}}, {"charge": "−1", "unpaired_electrons": 0, "carriers": "on or beside the defect", "lowest_of_the_charges_tried_at_fermi_levels": "above 3.71 eV", "formation_energy_in_r2scan_ev": 6.88, "correction_included_in_hse06_ev": -0.18, "bonds_of_the_added_Au": "O at 2.41, Al at 2.46, Al at 2.50, Al at 2.78 Å", "unpaired_electrons_tried_in_either_method": [0], "starts": {"HSE06": 1, "r²SCAN": 12}, "largest_force_ev_per_angstrom": 0.029, "relaxed_positions_of_atoms_that_moved_over_0.15_angstrom": {"Al22": [1.78, 3.29, 9.92], "Al37": [8.67, 1.87, 9.01], "O51": [1.38, 4.24, 2.82], "O63": [8.59, 1.88, 7.2], "O65": [9.21, 4.55, 3.38], "O67": [7.5, 0.5, 8.8], "O84": [0.22, 2.92, 4.83], "O87": [1.61, 0.14, 5.55], "O101": [2.39, 1.65, 9.2], "Au111": [0.6, 2.07, 7.51]}}]}